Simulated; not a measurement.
{"film": "amorphous InGaZnO₄ of low density (5.53 g/cm³)", "defect": "one added F", "series": "Added F atoms in amorphous InGaZnO₄ of low density (5.53 g/cm³), from site to site", "method": "Plane-wave PAW DFT in our DFT code, at the one k-point (¼, ¼, ¼) and at the film's own fixed lattice. r²SCAN found the structures, with the middle of a smooth cutoff at 330 eV in the searches and then at 540 eV. HSE06, DD-PBE0 and HISS are single points at those structures, at 510 eV. DD-PBE0 has 1/ε∞ = 0.292 of exact exchange, by the film's calculated ε∞, and HISS is a double range-separated hybrid. An even number of electrons was relaxed without spin, and then tested for a lower magnetic state in r²SCAN, but not in the hybrids. \"HSE06, relaxed\" is no single point, but has each structure converged again in HSE06. At each charge DFT relaxed starting structures about the site. Where a first round of those gave a form of the wanted sort, with an even number of electrons, a learned potential proposed more. The lowest form of that sort was taken, which needn't be the lowest in the cell. Where hops were searched, it then settled, step by step, into any lower minimum that it reaches with its charge kept, either over less than 0.2 eV or, if that minimum is no hop away, by a way no higher than its lowest hop. The film wasn't annealed about it. Only the ion F⁻ was searched, between the film's atoms or in the place of an O that it pushes out. The first starts lay within about 3.5 Å of the chosen O, and were followed wherever they relaxed to. A formation energy has the Fermi level at the same method's conduction edge, counts F from ½F₂ at rest, and has Kumagai and Oba's correction for a charge's images. The edges are from a 2×2×2 mesh through Γ. Electrons that spread over more than a quarter of the atoms are the band's, and give no value. Atoms' charges and spins, lengths and harmonic wavenumbers are r²SCAN's, the last with all but the defect's own atoms held. A free energy adds the ideal gases, those atoms' modes and an O₂'s spin states, less the chosen O's three modes for each O of the film that those atoms include or replace, and no other change in the film's vibrations or edges. To see whether the glass itself had relaxed, each of r²SCAN's forms was undone and relaxed, which can miss a gain. A form one hop away wasn't, and may include one. It's the end of a hop that was recorded, and others may end lower. In, Ga and Zn count as bonded to O, F or N within 2.65, 2.35 and 2.5 Å, and to Cl within 0.35 more. Two anions are bonded within 2.1 Å, or 2.3 with Cl. A metal's count of O leaves out an added O₂. Its bond to O is broken or made if it passes that length by 0.15 Å on both sides. Coordinates are in Å from the middle of the defect's anions, or from the O that has most of a lone hole, as are a form's distances to the chosen site and to other forms. The film's change leaves out any atom that is added or taken out, with its bonds.", "film's_making": "The film is modelled by 8 cubic, periodic and stoichiometric cells of 168 atoms, with no surface and no hydrogen of their own. A learned potential cooled each from a melt, at 10 K/ps from 1,900 to 700 K, in a swollen box that it then released, which left it less dense, with wider voids. r²SCAN relaxed the cells to zero pressure, though a cube keeps a shear stress of about 1 GPa, and aged them: it put a vacancy (neutral, and +2) or a proton at each O, or a hydride beside each metal atom, relaxed, undid that and relaxed again, and kept any form that was over 0.04 eV lower with no O–O or metal–metal bond. A wider search can still find lower ones. A sputtered or ALD film isn't made so, and its structure may differ.", "known_errors": "At 30 sites of ten such defects in three compositions, r²SCAN's search was repeated with up to twice the starts and other random shakes. Of their 55 forms, 51 kept their energy within 0.05 eV. The other four differed by 0.3 to 0.5 eV (20 to 35% of r²SCAN's mean gap), two each way, so a search can miss a lower form. In cells four times as large, relaxed again in r²SCAN at the lower cutoff and with no new search, 55 formation energies moved by 0.13 eV, and 39 levels by 0.12 (root mean squares; both about 9% of that gap). Those of charged added O, of two holes and of two trapped electrons moved by up to 0.5. At the same structures, 16 r²SCAN levels differed in VASP by 0.04 eV, and 47 formation energies by 0.08 (root mean squares; 3 and 6% of that gap).", "lab_check": "No energy or level of this defect in an amorphous film was compared with a measurement, so those and their trends with composition are unchecked. In crystals, the enthalpies of making ZnF₂ and GaF₃ from their metals' oxides and F₂, with O₂ given off, were compared with measured ones, at 298 K and with r²SCAN's harmonic modes. HSE06's were 2.5% off (0.05 eV for each F; a root mean square), within our bar of 0.2 eV, r²SCAN's and DD-PBE0's 3%, and HISS's 6%. HSE06's gap of amorphous InGaZnO₄ is 21% under measured ones, and DD-PBE0's and HISS's are 8 to 9% over.", "cell": {"atoms": "In24 Ga24 Zn24 O96", "side_Å": 13.09, "film's_density_g/cm³": 5.53}, "site": "cell 5, site 152, an O that was chosen at random, apart from its cell's others", "cell's_gap_eV": {"r²SCAN": 1.24, "HSE06": 2.42, "DD-PBE0": 3.53, "HISS": 3.3, "HSE06, relaxed": 2.49}, "calculated_static_permittivity_in_the_correction": 11.0, "charges": [{"charge": "−1", "starting_structures": "54", "it_is": "a fluoride ion", "its_anions": [{"atom": "F", "its_metals_(and_how_many_O_each_has)": "Zn at 1.92 Å (3 O), Zn at 2.02 Å (3 O), In at 2.39 Å (5 O)", "Bader_charge_e": -0.79}], "from_the_chosen_site_Å": 6.66, "film's_change": {"furthest_move": "O by 1.06 Å", "move_over_0.5_Å": "3 O and 4 Zn", "bonds_broken": "4 Zn–O", "bonds_made": "4 Zn–O"}, "atoms_within_3.5_Å_xyz": "F 0.00 0.00 0.00; Zn 0.14 -0.35 -1.89; Zn -1.64 0.11 1.18; In 0.06 2.38 -0.29; O 1.98 1.60 -0.44; O -1.72 1.91 0.59; O 1.89 -1.18 1.48; O -1.11 -2.32 0.76; Ga 2.42 0.56 1.03; O -0.85 1.31 -2.30; O -0.57 -0.25 2.85; Ga 0.04 -1.95 2.20; O 1.98 -1.23 -2.25; O 1.73 1.66 2.38; O -0.41 -1.80 -2.95", "its_own_atoms'_wavenumbers_cm⁻¹": [432, 282, 265], "formation_energy_eV": {"r²SCAN": -3.43, "HSE06": -3.45, "DD-PBE0": -3.98, "HISS": -4.09, "HSE06, relaxed": -3.48}, "of_which_the_images'_correction_in_r²SCAN_eV": 0.12, "to_add_for_a_free_energy_eV": {"against": "1 bar of F₂"}}], "note_on_the_runs": "A run of rough relaxations has up to four, with the time of all and the steps of the longest.", "run_times": ["rough r²SCAN relaxations of a search, in our DFT code, 16 runs (168 to 169 atoms): 99 to 2,311 s each on 4 vCPUs (AMD EPYC, Intel Xeon).", "relaxations with a learned potential, and not DFT (169 atoms): 7 s on one shared H100.", "r²SCAN relaxation and single point, in our DFT code, 3 runs (168 to 169 atoms): 186 to 641 s each on 8 vCPUs (AMD EPYC, Intel Xeon).", "single points in HSE06, DD-PBE0, HISS, with the search for lower states, in our DFT code (169 atoms): 43 s on one H100.", "HSE06 relaxation and single point, in our DFT code (169 atoms): 29 s on one H100.", "r²SCAN force constants by finite differences, in our DFT code, 2 runs (168 to 169 atoms): 208 to 360 s each on 8 vCPUs (AMD EPYC, Intel Xeon).", "the molecule F₂ in each method, with its modes, in our DFT code (2 atoms): 455 s on 8 vCPUs (Intel Xeon).", "rough r²SCAN relaxations of a search, in our DFT code (168 atoms): 53 s on 8 vCPUs (AMD EPYC).", "single points in HSE06, DD-PBE0, HISS, with the search for lower states, in our DFT code (168 atoms): 41 s on one H200.", "HSE06 relaxation and single point, in our DFT code (168 atoms): 25 s on one H200.", "single points in r²SCAN, HSE06, DD-PBE0, HISS, with the search for lower states, in our DFT code (168 atoms): 127 s on one H200.", "single points in HSE06, with the search for lower states, in our DFT code (168 atoms): 36 s on one H200."]}